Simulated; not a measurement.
{"formula": "Sr2MgIn8", "space_group": "P4/mmm", "property": "relaxed structure and formation energy", "method": {"name": "r²SCAN", "program": "dft", "known_error": "On alloys and other crystals with few anions or none in our tests, it missed measured formation enthalpies by 0.05 eV per atom and volumes by 1.5% on average. Its competing phases and elements may have used any of our builds. Put on one zero, their energies agreed within 0.13 meV per atom in nine of ten, but about one magnetic run in fifty ended in another state."}, "notes": ["A learned potential took the relaxation's first steps, and DFT finished it. No distortion of lower symmetry was looked for, except any that an order of spins or orbitals brings, so the crystal may be unstable against one.", "The hull is built from a list of measured and predicted phases of these elements, in the same method. Most of those were relaxed by a learned potential and then loosely by DFT, which in a few left the potential's cell as it was.", "The states at the Fermi level are averaged over about 0.1 eV.", "A label such as In1 counts that element's sites, in the structure's order.", "The formation energy is relative to fcc Sr (ferromagnetic in r²SCAN, unlike the real metal; the moments lower that metal by about 8 meV per Sr atom), hcp Mg and tetragonal In.", "Our list of phases has no other structure of this formula, so none was compared."], "values": {"formation_energy_eV_per_atom": -0.298, "energy_above_hull_meV_per_atom": 93, "cohesive_energy_eV_per_atom": 2.52, "band_gap_eV": 0.0, "states_at_fermi_level_per_eV_per_atom": 0.46, "unenhanced_sommerfeld_coefficient_mJ_per_K2_per_mol_of_atoms": 1.09, "density_g_per_cm3": 6.07, "volume_Å3_per_atom": 27.8, "magnetic_order": "none", "dimensions_of_bonding": 3, "is_polar": false, "nearest_neighbours_Å": {"Mg–In": 2.96, "In–In": 3.2, "Sr–In": 3.36}, "neighbours": {"Sr": "12 In (4 at 3.36, 4 at 3.40 and 4 at 3.52 Å)", "Mg": "8 In at 2.96 Å [cube]", "In1": "4 Sr at 3.40 Å and 8 In (4 at 3.50 and 4 at 3.52 Å) [cuboctahedron]", "In2": "8 In (4 at 3.27 and 4 at 3.50 Å) and 4 Sr at 3.52 Å [cuboctahedron]", "In3": "2 Mg at 2.96 Å, 7 In (1 at 3.20, 2 at 3.27 and 4 at 3.52 Å) and 2 Sr at 3.36 Å"}, "shortest_distances_of_other_pairs_Å": {"Sr–Mg": 3.87}, "lowest_mixture_of_other_formulas": [{"formula": "SrIn4", "space_group": "I4/mmm", "share_of_atoms": 0.649, "formation_energy_eV_per_atom": -0.407, "structure_is_from": "the Materials Project"}, {"formula": "SrMgIn3", "space_group": "I-4m2", "share_of_atoms": 0.26, "formation_energy_eV_per_atom": -0.444, "structure_is_from": "the Materials Project"}, {"formula": "Mg3In4", "space_group": "Cmmm", "share_of_atoms": 0.091, "formation_energy_eV_per_atom": -0.123, "structure_is_by_analogy": true}], "energy_above_that_mixture_meV_per_atom": 93}, "structure": {"cell": {"a": 4.974, "c": 12.362}, "sites": [["Sr", "2g", 0, 0, 0.3127], ["Mg", "1a", 0, 0, 0], ["In", "2e", 0, 0.5, 0.5], ["In", "2h", 0.5, 0.5, 0.3009], ["In", "4i", 0, 0.5, 0.1294]], "relaxed_in": "r²SCAN", "before_relaxation": {"source": "a calculated one from the Alexandria database", "space_group": "P4/mmm", "cell": {"a": 5.057, "c": 12.288}, "sites": [["Sr", "2g", 0, 0, 0.3118], ["Mg", "1a", 0, 0, 0], ["In", "2e", 0, 0.5, 0.5], ["In", "2h", 0.5, 0.5, 0.3009], ["In", "4i", 0, 0.5, 0.1285]]}}, "notes_on_the_results": {"notes": ["No lower state came from starting with parallel or opposed spins."]}, "run_times": {"relaxation_and_ground_state": ["The learned potential PET-MAD, first guess at the structure, which DFT may not use (11 atoms): 9 s on 4 vCPUs (AMD EPYC).", "r²SCAN single point, 9 runs (11 atoms): from 9 s (100 k-points, light settings) to 29 s (100 k-points, spin-polarised, light settings) on 4 vCPUs (AMD EPYC), summing to 2.4 min.", "r²SCAN single point, 2 runs (22 atoms, spin-polarised, light settings): 10 s (50 k-points) and 20 s (75 k-points) on 16 vCPUs (AMD EPYC).", "r²SCAN relaxation (11 atoms, 128 k-points, 5 steps): 10 s on 16 vCPUs (AMD EPYC).", "r²SCAN single point with band energies (11 atoms, 144 k-points, bands at 102 k-points): 14 s on 16 vCPUs (AMD EPYC).", "Together these used 24 vCPU-minutes."]}}